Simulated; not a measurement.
{"formula": "TlPb2YCl8", "space_group": "P2/m", "property": "Bader charges", "method": {"name": "r²SCAN+rVV10, with Bader's analysis of the density", "program": "our DFT code", "known_error": "In our tests on over 100 crystals, our DFT code's and VASP's mean charges of an element differed by 0.01 e in the median, and by about 0.3 e at most, in perchlorates, where our DFT code's match a calculation with all the electrons."}, "notes": ["Sites are numbered by element in the order of the structure's list, and are given only where an element's atoms differ by 0.05 e or more.", "A Bader charge is not an oxidation state: in a salt it's usually smaller, and in an alloy it also counts how the atoms share the space.", "Our own script averages the atoms' charges, and gives any maximum of the density on a bond between two like atoms of a non-metal or metalloid to those atoms.", "The values leave out spin–orbit coupling.", "The remaining notes are on the crystal's structure and ground state.", "The gap of a halide in r²SCAN+rVV10 is typically 25 to 35% too narrow, by our tests.", "With spin–orbit coupling a gap in r²SCAN+rVV10 is usually too narrow, so it needn't be nearer the real one than the gap without."], "structure": {"cell": {"a": 6.447, "b": 8.816, "c": 6.638, "beta": 90.46}, "sites": [["Tl", "1a", 0, 0, 0], ["Pb", "2l", 0.5, 0.2496, 0.5], ["Y", "1b", 0, 0.5, 0], ["Cl", "2m", 0.2577, 0, 0.6131], ["Cl", "2n", 0.2281, 0.5, 0.6667], ["Cl", "4o", 0.247, 0.2864, 0.1418]], "relaxed_in": "r²SCAN+rVV10", "starting_structure": "a calculated one from the Alexandria database"}, "values": {"mean_charges_e": {"Tl": 0.76, "Pb": 1.37, "Y": 2.19, "Cl": -0.71}, "charges_of_unlike_sites_e": {"Cl1": -0.67, "Cl2": -0.73, "Cl3": -0.72}, "mean_basin_volumes_Å3": {"Tl": 31.3, "Pb": 25.0, "Y": 14.1, "Cl": 34.0}}, "ground_state": {"method": "r²SCAN+rVV10", "program": "our DFT code", "energy_above_hull_meV_per_atom": 78, "magnetic_order": "none"}, "notes_on_the_results": {"notes": ["The basins leave out 3% of the cell, where the density is under 0.001 electrons per bohr³."]}, "run_times": {"this_property": ["Our DFT code, r²SCAN+rVV10 single point with Bader charges (12 atoms, 96 k-points): 13 s on 16 vCPUs (Intel Xeon)."]}}